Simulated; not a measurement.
{"formula": "Sc2Co5B4", "space_group": "Fmmm", "property": "Bader charges", "method": {"name": "r²SCAN, with Bader's analysis of the density", "program": "our DFT code", "known_error": "In our tests on over 100 crystals, our DFT code's and VASP's mean charges of an element differed by 0.01 e in the median, and by about 0.3 e at most, in perchlorates, where our DFT code's match a calculation with all the electrons."}, "notes": ["Sites are numbered by element in the order of the structure's list, and are given only where an element's atoms differ by 0.05 e or more.", "A Bader charge is not an oxidation state: in a salt it's usually smaller, and in an alloy it also counts how the atoms share the space.", "Our own script averages the atoms' charges, and gives any maximum of the density on a bond between two like atoms of a non-metal or metalloid to those atoms.", "Electrons between the atoms, as in an electride, count as an atom's unless the density has a maximum there.", "The remaining notes are on the crystal's structure and ground state.", "r²SCAN puts the magnetic metals Cr, Fe and Co too low in energy beside many of their compounds, so one that has been made can seem unstable, most of all where that element is among its competing phases."], "values": {"mean_charges_e": {"Sc": 1.65, "Co": -0.31, "B": -0.43}, "charges_of_unlike_sites_e": {"Co1": -0.49, "Co2": -0.15, "Co3": -0.39}, "mean_basin_volumes_Å3": {"Sc": 10.2, "Co": 11.6, "B": 8.8}}, "structure": {"cell": {"a": 4.907, "b": 8.78, "c": 10.549}, "sites": [["Sc", "8i", 0, 0, 0.3598], ["Co", "4a", 0, 0, 0], ["Co", "8e", 0.25, 0.25, 0], ["Co", "8f", 0.25, 0.25, 0.25], ["B", "16m", 0, 0.1499, 0.135]], "relaxed_in": "r²SCAN", "starting_structure": "a calculated one from the Alexandria database"}, "ground_state": {"method": "r²SCAN", "program": "our DFT code", "energy_above_hull_meV_per_atom": 32, "magnetic_order": "none"}, "run_times": {"this_property": ["Our DFT code, r²SCAN single point with Bader charges (11 atoms, 800 k-points): 53 s on 4 vCPUs (AMD EPYC)."]}}